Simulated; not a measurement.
{"fragment": "I2", "formula": "I2", "face": "hexagonal MoSi₂(10-11)", "about": "Part of a network of reactions for the thermal atomic layer deposition of MoSi2 on itself. The slab was cut from the crystal at rev-vdW-DF2's lattice (a = 4.612, c = 6.600 Å), and is 6.8 Å thick, with its lowest 45% of atoms held and Si outermost. In rev-vdW-DF2 it had the lowest surface energy, by only 0.7%, of 24 endings of 6 low-index faces that aren't polar, each in its smallest cell, at chemical potentials midway between those of the film's equilibria with its two neighbouring solids. In rev-vdW-DF2's tests of this slab with Cl, CO and an adatom, a finer k-mesh than the energies' moved an energy of adsorption by up to 0.02 eV (1.5%), a wider cell (where the site was the same) by 0.02 eV (1.3%), and more held layers by 0.03 eV (2.0%), where the percentages are of those energies' mean size. The solid MoSi2 of a cycle's reactions is the usual form, against which this one's static energy is +0.028 eV an atom in rev-vdW-DF2. The film is taken to be this form of the crystal, though it may grow in another, or be amorphous.", "method": "Plane-wave PAW DFT. rev-vdW-DF2 made the structures and vibrations, from starts that learned potentials proposed, and r²SCAN+rVV10, optB88-vdW and RPBE are single points on those structures. optB88-vdW is close kin to rev-vdW-DF2, so their agreement shows little, and RPBE has no dispersion, so it binds large fragments too weakly. A star marks what is adsorbed. Each fragment is alone in its cell on a clean face, where a film that grows is crowded and rough. Energies are electronic, with no zero-point energy unless they say so. The slab is Mo18Si42, with its lowest 27 atoms held, in a cell of 1.07 nm² by 25 Å, with a dipole correction. Its k-mesh is 2×2 shifted for structures and 3×3 for energies, which are extrapolated from a Gaussian smearing of 0.2 eV. Each energy had a search for lower electronic states. rev-vdW-DF2's also tested for a magnet, and the other methods have spin only where it found one. Free molecules and solids were relaxed in rev-vdW-DF2 too, in cells and meshes of their own, and each method has one cutoff for them and the slab. Atoms count as bonded within 1.22 times the sum of their covalent radii plus 0.1 Å, and hollows of different stacking aren't told apart. Wavenumbers are with the slab held still, so by the reduced mass the stretch of a bond to one of its atoms is too low, by up to about half where that atom is much the lighter.", "search": "The learned potential PET-MAD relaxed 40 starts, which were made by docking it at random sites. Another learned potential relaxed 48 more starts. DFT relaxed 4 of the proposed structures.", "known_errors": ["Against 9 binding energies of H, O and small molecules on Ru, Rh and Ir, derived from measurements, the mean absolute error was 0.33 eV (29% of the mean size) in rev-vdW-DF2, 0.49 (43%) in r²SCAN+rVV10, 0.33 (29%) in optB88-vdW and 0.29 (25%) in RPBE. In rev-vdW-DF2, all of them were too strong. RPBE's error is mostly that of NH₃ and two alkanes, which it binds too weakly or not at all. In rev-vdW-DF2, 7 differences between them of over 0.2 eV (0.61 on average) were 25% off, and 100% had the right sign. So rev-vdW-DF2 missed our pass mark (0.2 eV and 25%, with differences under 50% off and 85% right in sign). Trends between faces are barely tested. No measured case had a halogen, a precursor or a large ligand, or was on Mo or a compound.", "A random 75 early fragments were searched again, about three times as hard and from another seed. In rev-vdW-DF2 that found a state over 0.1 eV lower (3% of a mean formation energy) in 6 of them, by at most 0.8 eV. The larger ones among them had had about 50 to 65 starts on PET-MAD, where later ones have 112."], "first_starts_that_became_something_else_on_PET-MAD": {"2 I*": 40}, "adsorption_energy_eV": {"reaction": "I2(g) → I2*", "rev-vdW-DF2": -0.98, "r²SCAN+rVV10": -0.96, "optB88-vdW": -1.0, "RPBE": -0.34, "range": "0.66 eV, 80% of their mean size (0.04 eV without RPBE)", "signs": "agree"}, "formation_energy_eV": {"reaction": "2 HI(g) → I2* + H2(g)", "rev-vdW-DF2": -0.96, "r²SCAN+rVV10": -0.86, "optB88-vdW": -1.04, "RPBE": -0.27, "range": "0.77 eV, 98% of their mean size (0.18 eV without RPBE)", "signs": "agree"}, "desorption": {"about": "Whole, by detailed balance with an ideal gas, assuming that every collision sticks with no barrier, on 15 sites a nm². It may react sooner. The adsorbate's atoms vibrate harmonically on a rigid slab, with imaginary modes and those under 50 cm⁻¹ raised to that, which understates the entropy of what is loosely bound.", "°C": [200, 300, 400], "rev-vdW-DF2_zero_point_change_on_adsorbing_eV": 0.01, "free_energy_of_adsorption_at_10_Pa_eV": {"rev-vdW-DF2": [0.19, 0.42, 0.65], "r²SCAN+rVV10": [0.21, 0.44, 0.67], "optB88-vdW": [0.17, 0.4, 0.63], "RPBE": [0.83, 1.06, 1.29]}, "log10_rate_constant_per_s": {"rev-vdW-DF2": [5.7, 7.3, 8.5], "r²SCAN+rVV10": [5.9, 7.6, 8.7], "optB88-vdW": [5.5, 7.2, 8.4], "RPBE": [12.5, 13.0, 13.3], "range": [7.0, 5.8, 4.9], "range_without_RPBE": [0.4, 0.4, 0.3]}}, "in_rev-vdW-DF2": {"bonded": "I to 1 Si", "bonds_to_the_slab_Å": {"I2–Si(s)": [2.62]}, "own_bonds_Å": {"I1–I2": 2.96}, "bader_charge_e": -0.35, "bader_charges_e": {"I1": -0.25, "I2": -0.1}, "work_function_eV": {"clean": 5.07, "with_it": 5.81}, "largest_move_of_a_slab_atom_Å": 0.07, "wavenumbers_cm-1": "7 10 37 63 96 125", "structure_Å": "I1 0.00 0.00 4.18; I2 1.40 0.41 1.61; Si(s) 0.24 -0.46 -0.57"}, "doubts": ["Some of these results are doubtful; see the notes after them."], "notes_on_the_results": {"doubts": ["In DFT 2 of its 4 starts didn't stay whole, and the lowest of those became 2 I*, so this minimum may be a high and short-lived one, whose energy is no guide to how strongly the face binds it."]}, "run_times": ["a search for a fragment's poses with the learned potential PET-MAD (62 atoms): 112 s on 16 vCPUs (AMD EPYC).", "relaxations with a learned potential, and not DFT (62 atoms): 7 s on one shared H100.", "rev-vdW-DF2 relaxation of a slab, 5 runs (60 to 62 atoms): 35 to 377 s each on 16 vCPUs (AMD EPYC, Intel Xeon).", "rev-vdW-DF2 single point on a slab, with a search for lower electronic states, 3 runs (60 to 62 atoms): 21 to 238 s each on 16 vCPUs (AMD EPYC, Intel Xeon).", "r²SCAN+rVV10 single point on a slab, with a search for lower electronic states, 2 runs (60 to 62 atoms): 94 to 147 s each on 16 vCPUs (Intel Xeon).", "optB88-vdW single point on a slab, with a search for lower electronic states, 2 runs (60 to 62 atoms): 27 to 38 s each on 16 vCPUs (AMD EPYC, Intel Xeon).", "RPBE single point on a slab, with a search for lower electronic states, 2 runs (60 to 62 atoms): 23 to 33 s each on 16 vCPUs (Intel Xeon).", "rev-vdW-DF2 force constants of an adsorbate by finite differences in the DFT code (62 atoms): 147 s on 16 vCPUs (Intel Xeon)."]}